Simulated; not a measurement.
{"formula": "CuPtRhS4", "space_group": "Imma", "property": "electric field gradients and quadrupole couplings", "method": {"name": "r²SCAN", "program": "dft", "known_error": "In our tests on 74 crystals, 83 quadrupole couplings of various elements lay typically 10% from the measured ones, and within 25% four times in five, though small ones can be far off."}, "notes": ["The gradients are for atoms at rest. Vzz is the tensor's principal value of largest size. A coupling is the size of eQVzz/h, for the isotope's tabulated quadrupole moment Q (Stone, IAEA, INDC(NDS)-0833, 2021). A site's number counts its element's sites in the structure's order.", "Spin–orbit coupling is left out, which can move the gradients at and beside Pt. In our tests it moved some heavy elements' by next to nothing, and Bi's in Bi₂Se₃ by over half.", "The remaining notes are on the crystal's structure and ground state.", "r²SCAN puts Cu's and Ag's filled d levels too high, so such a compound's gap is typically 0.6 to 1.1 eV too narrow, and can close."], "caution": "Some of these results are doubtful; see the notes after them.", "values": {"sites": {"Cu": {"Vzz_1e21_V_per_m2": 0.175, "asymmetry": 0.96, "Vzz_axis": "along c", "isotope": "63Cu", "quadrupole_coupling_size_MHz": 0.929, "highest_NQR_line_MHz": 0.531}, "Pt": {"Vzz_1e21_V_per_m2": null}, "Rh": {"Vzz_1e21_V_per_m2": -5.09, "asymmetry": 0.33}, "S1": {"Vzz_1e21_V_per_m2": 5.16, "asymmetry": 0.0, "isotope": "33S", "quadrupole_coupling_size_MHz": 8.67, "highest_NQR_line_MHz": 4.33}, "S2": {"Vzz_1e21_V_per_m2": -5.26, "asymmetry": 0.5, "isotope": "33S", "quadrupole_coupling_size_MHz": 8.83, "highest_NQR_line_MHz": 4.59}}}, "structure": {"cell": {"a": 6.953, "b": 7.032, "c": 9.889}, "sites": [["Cu", "4e", 0, 0.25, 0.6298], ["Pt", "4a", 0, 0, 0], ["Rh", "4c", 0.25, 0.25, 0.25], ["S", "8h", 0, 0.021, 0.2415], ["S", "8i", 0.2326, 0.25, 0.0107]], "relaxed_in": "r²SCAN", "starting_structure": "a calculated one from the Alexandria database"}, "ground_state": {"method": "r²SCAN", "program": "dft", "energy_above_hull_meV_per_atom": 0, "magnetic_order": "none"}, "notes_on_the_results": {"notes": ["In 10²¹ V/m², Vzz comes out as −10.9 (asymmetry 0.22) at Pt. That isn't given as a value, since it's what is left of large parts that cancel, on which our codes have disagreed.", "By Löwdin's projections, Cu's d orbitals hold 9.73 electrons, and dxy + dx²−y² − (dxz + dyz)/2 − dz² is 0.00, with z along the axis of Vzz. These counts move charge from anions to cations, so they compare only between sites with like neighbours, and to about 0.03 electron. A positive imbalance makes Vzz more positive, but uneven p orbitals, which aren't counted, often outweigh it.", "Where the asymmetry is near 1, Vzz's sign and axis say little."]}, "run_times": {"this_property": ["r²SCAN single point with electric field gradients (14 atoms, 192 k-points): 20 s on 4 vCPUs (AMD EPYC).", "r²SCAN single point (14 atoms, 192 k-points): 41 s on 4 vCPUs (AMD EPYC).", "Together these used 4.1 vCPU-minutes."]}}